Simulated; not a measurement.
{"formula": "RbIn2PaBr8", "space_group": "P2/m", "property": "spin–orbit splittings at the band edges", "method": {"name": "r²SCAN with spin–orbit coupling", "program": "dft", "known_error": "In our tests on 11 semiconductors with no atom heavier than tellurium, r²SCAN's split-off energies were typically 5% under the measured ones (in Carrier and Wei, arXiv:cond-mat/0403409), while its gaps are usually too narrow, and its spin splittings have had only one test against measurement (Sakano et al., arXiv:1205.3005)."}, "notes": ["The bands, and so the gap, were made self-consistent with spin–orbit coupling, with no atom moved.", "The crystal has an inversion, which with time reversal keeps every level twofold, so no band's spins are split.", "Coordinates of k are in the reciprocal axes of the conventional cell.", "The remaining notes are on the crystal's structure and ground state.", "Few compounds of Pa have been made, so a missing competing phase is likelier than usual.", "Where empty 5f levels set the gap, that in r²SCAN+rVV10 can be far narrower than a hybrid functional's, and we haven't tested it against measurement.", "With spin–orbit coupling a gap in r²SCAN+rVV10 is usually too narrow, so it needn't be nearer the real one than the gap without."], "caution": "The crystal's structure or ground state is in some doubt; see the notes after the results.", "structure": {"cell": {"a": 6.276, "b": 9.851, "c": 7.766, "beta": 110.36}, "sites": [["Rb", "1a", 0, 0, 0], ["In", "2l", 0.5, 0.2224, 0.5], ["Pa", "1b", 0, 0.5, 0], ["Br", "2m", 0.5658, 0, 0.2684], ["Br", "2n", 0.4401, 0.5, 0.2131], ["Br", "4o", 0.0498, 0.3002, 0.7717]], "relaxed_in": "r²SCAN+rVV10", "starting_structure": "a calculated one from the Alexandria database"}, "values": {"r²SCAN_gap_without_the_coupling_eV": 0.75, "r²SCAN_gap_with_the_coupling_eV": 0.6, "valence_top_at": "near k = (0.17, 0, −0.25)", "conduction_bottom_at": "zone-boundary point k = (0, 0.5, 0.5)", "valence_spin_splitting_meV": 0, "valence_spin_splitting_coefficient_α_eV_Å": 0, "conduction_spin_splitting_meV": 0, "conduction_spin_splitting_coefficient_α_eV_Å": 0}, "ground_state": {"method": "r²SCAN+rVV10", "program": "dft", "energy_above_hull_meV_per_atom": 79, "magnetic_order": "none"}, "notes_on_the_results": {"notes": ["Without the coupling, the conduction edge at the zone-boundary point k = (0.5, 0, −0.5) has three levels within 250 meV. With it, the second pair of levels there lies 302 meV higher than the first, and the third 420 meV higher. The closest fit to one threefold level has a split-off energy of 287 meV. That doesn't count as a value, since they may be unrelated f levels of Pa.", "Without the coupling, the valence edge isn't a threefold level that lies clear of the other bands, so it gets no split-off energy.", "The remaining notes are on the crystal's structure and ground state.", "The crystal's relaxation moved far from the starting structure.", "The crystal's strongest bonds, judged by their lengths, formed layers before its relaxation, and now form a three-dimensional network."]}, "run_times": {"this_property": ["r²SCAN single point (12 atoms, 20 k-points): 6 s on 4 vCPUs (AMD EPYC).", "r²SCAN single point (12 atoms, 108 k-points): 6 s on 16 vCPUs (AMD EPYC).", "r²SCAN single point with band energies, 2 runs (12 atoms, 48 k-points): 13 s (bands at 35 k-points) and 16 s (bands at 125 k-points) on 16 vCPUs (Intel Xeon).", "r²SCAN+SOC single point with band energies (12 atoms, 40 k-points, with a search for the band edges over many further k-points): 27 s on 16 vCPUs (Intel Xeon).", "Together these used 17 vCPU-minutes."]}}